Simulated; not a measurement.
{"formula": "Ag2Cu(SeO3)2", "space_group": "C2/m", "property": "magnetic ground state among collinear orders", "method": {"name": "r²SCAN+U+rVV10 (U = 3 eV on Cu)", "program": "dft", "known_error": "It can choose the wrong order, or give one to a crystal that really has none, and on three antiferromagnets of divalent Cu in our tests, r²SCAN with a U made the strongest coupling 1.3 to 1.9 times the measured one. Its competing phases and elements may have used one too. Put on one zero, their energies agreed within 0.13 meV per atom in nine of ten, but about one magnetic run in fifty ended in another state."}, "notes": ["The moments are spins alone, and a site's is that within a sphere whose radius is about 0.4 of its atom's shortest bond.", "A label such as O2 counts that element's sites, in the structure's order.", "In our tests on ten oxides and oxychlorides of divalent Cu, the gap in r²SCAN with a U missed measured ones by 0.4 eV on average, and was from 1.0 too narrow to 0.4 too wide.", "Where Cu is beyond divalent, the gap and the moments can be false: r²SCAN with a U gave both to LaCuO₃, whose films are paramagnetic metals (Wang et al., arXiv:2504.07369, 2025)."], "caution": "Some of these results are doubtful; see the notes after them.", "structure": {"cell": {"a": 11.225, "b": 5.227, "c": 7.73, "beta": 134.52}, "sites": [["Ag", "4i", 0.3914, 0, 0.2328], ["Cu", "2a", 0, 0, 0], ["Se", "4i", 0.2494, 0, 0.6801], ["O", "4i", 0.3512, 0, 0.5966], ["O", "8j", 0.1693, 0.2511, 0.1145]], "relaxed_in": "r²SCAN+U+rVV10 (U = 3 eV on Cu)", "starting_structure": "a calculated one from the Alexandria database"}, "values": {"magnetic_order": "ferromagnetic", "kind_of_order_is_decided_in_this_method": false, "net_moment_μB_per_formula_unit": 1.0, "magnetisation_T": 0.072, "site_moments_μB": {"Cu": 0.66, "O2": 0.06}, "list_of_orders": [{"order": "spins opposed in none of the Cu–Cu pairs at 5.23 Å, none at 6.10 Å and all at 6.19 Å", "energy_meV_per_magnetic_atom": -0.3}, {"order": "spins opposed in none of the Cu–Cu pairs at 5.23 Å, all at 6.10 Å and all at 6.19 Å", "energy_meV_per_magnetic_atom": -0.1}, {"order": "parallel spins", "energy_meV_per_magnetic_atom": 0}, {"order": "spins opposed in none of the Cu–Cu pairs at 5.23 Å, all at 6.10 Å and none at 6.19 Å", "energy_meV_per_magnetic_atom": 0.0}, {"order": "spins opposed in all of the Cu–Cu pairs at 5.23 Å, half at 6.10 Å and half at 6.19 Å", "energy_meV_per_magnetic_atom": 3.6}]}, "ground_state": {"method": "r²SCAN+U+rVV10", "program": "dft", "energy_above_hull_meV_per_atom": 63}, "notes_on_the_results": {"notes": ["By their coarse meshes of k-points, the list's energies can be several meV off.", "The crystal's strongest bonds, judged by their lengths, formed layers before its relaxation, and now form a three-dimensional network.", "The magnetic order is undecided, since the lowest states are too close to rank with confidence. One of them has opposed spins and no net moment, and the values are for another.", "No state is clearly lower than this one, of those found from 11 collinear starts. The list's distances and energies, per Cu, are from rougher runs with fewer k-points, on the structure relaxed from parallel spins. With the full k-points, and relaxed only where that promised a gain, the best other state lies 0.2 meV per Cu lower. That is so slight that parallel spins are shown by convention. The gap depends on the order: in r²SCAN+U+rVV10 and on the same k-points, another state, with opposed spins and no net moment, has a gap that is 0.09 eV wider. The list leaves out further states, from +1.6 up.", "The electrons with a U may settle in several states, and this is the lowest that a search found in this cell."]}}